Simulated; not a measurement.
{"material": "P6₃/mmc Pm(0001) on P6/mmm YCu₅(10-10)", "family": "joints between two conductors", "design": {"substrate": "YCu5", "film": "Pm", "fit": 1}, "method": "One abrupt interface between two stoichiometric slabs in vacuum, at 0 K, with the film strained to the substrate. Indices are on the axes of each space group's standard setting. Each crystal was relaxed beforehand in r²SCAN+rVV10 in VASP. The learned potential PET-MAD ranked its faces and endings, and with D3 chose the arrangement, and but for magnetic metals and some other magnets set the film's thinning and inner displacements and each slab's far face, which DFT holds as they are. r²SCAN+rVV10 in our DFT code (PAW, 480 eV, dipole correction) relaxed up to 6 Å on each side of the interface, and the same atoms of each slab alone, for up to three pairs of endings. The values are those of the pair with the highest work of separation less the cost of its two cuts, which is the potential's less what the bare slabs gain in DFT.", "check_against_measurements": {"summary": "The works were compared with published values for 30 pairs. The 6 pairs of solid elements, whose values rest on estimated surface energies, were 0.27 J/m² off (root mean square), but the 24 of a metal on a carbide, nitride or boride, mostly measured as liquid drops and then raised by 28% (the median by which the solid metals' calculated surface energies exceed their liquids' measured surface tensions), were 1.3 J/m² too high on average, and their differences hardly beat predicting none (1.15 against 1.26 J/m²). The work functions of 41 faces, nearly all of elements, were 0.31 eV off, and 0.11 eV too low on average. Works between other compounds, and the distance, are unchecked. About a fifth of the library was added after this comparison: most of its magnets, ordered alloys and semimetals, every crystal of over 24 atoms, and those with Pr, Nd or a noble gas.", "properties": {"work of separation": {"bar": "missed, with an error in a change of 1.18 J/m², against a bar of 0.45 and 1.44 for predicting no change", "least_change_taken_as_resolved": "1.45 J/m²"}, "contact potential": {"bar": "missed, with an error in a change of 0.41 eV, against a bar of 0.30 and 0.82 for predicting no change", "least_change_taken_as_resolved": "0.45 eV"}}}, "warnings": ["The 4f electrons of Pm are held in the core, as for a trivalent atom, by pslibrary's PAW files with an added f projector that was set by agreement with VASP.", "Nothing tests how far the two crystals would react in time, or whether this interface could be grown. Other faces, endings or oxygen contents can give very different values."], "caution": "Some of these results are doubtful; see the notes after them.", "substrate": {"formula": "YCu5", "space_group": "P6/mmm", "lattice_lengths_A": [4.995, 4.995, 4.01], "face": "(10-10)", "cells_in_the_ending": 1, "outer_planes_before_relaxing": "Cu, Cu₂ at 0.7 Å, Cu at 1.4 Å, YCu at 2.9 Å", "on_the_relaxed_bare_face": "each element's outermost atom lies at a depth of 0.0 Å for Cu and 2.7 Å for Y", "bare_work_function_eV": 4.37}, "film": {"formula": "Pm", "space_group": "P6_3/mmc", "lattice_lengths_A": [3.66, 3.66, 11.747], "face": "(0001)", "cells_in_the_ending": 1, "outer_planes_before_relaxing": "Pm, Pm at 2.9 Å", "note": "The lattice lengths are the unstrained crystal's, and the bare levels the strained film's.", "bare_work_function_eV": 3.4}, "fit": "7 cells of Pm(0001) on 4 of YCu₅(10-10), with [1-100] along [1-213], in 80.1 Å² and 100 atoms; the film is strained by +1.7% and −3.0% in the plane and +1.1% along its normal", "values": {"work_of_separation_J_per_m2": 2.76, "shortest_distance_across_A": 2.71, "contact_potential_eV": -0.97}, "standard_errors": {}, "definitions": {"work_of_separation_J_per_m2": "The energy to part the interface into two relaxed slabs, with the film still strained.", "shortest_distance_across_A": "The shortest distance between an atom of the substrate and one of the film.", "contact_potential_eV": "The film's work function less the substrate's, on the bare faces that join."}, "search": ["the learned potential PET-MAD, with D3's dispersion, relaxed 32 placings of 2 pairs of endings, and has a work of separation of 2.68 J/m² for this one", "YCu₅ ends, before relaxing and in one cell of its face, in Cu, Cu₂ at 0.7 Å, Cu at 1.4 Å, YCu at 2.9 Å", "Pm ends, before relaxing and in one cell of its face, in Pm, Pm at 2.9 Å", "the potential has no spin, and was given La in place of Pm"], "other_endings": ["in the same DFT with YCu₅ ending in YCu, Cu at 1.4 Å, Cu₂ at 2.2 Å, Cu at 2.9 Å, which ranks 0.62 J/m² behind: contact potential −0.01 eV and work of separation 2.14 J/m², with a bare work function of 3.41 eV for YCu₅ and Pm–Cu nearest across (its joined cell's furthest atom, of Pm, moved 1.40 Å; less sure, for a rearranged joined cell)"], "bonding": "shortest distance across 2.71 Å (Pm–Cu, the film's atom first); contacts within 1.17 times their covalent radii and 0.7 Å of both atoms' shortest: Pm–Cu 42.4 per nm² at 2.71–3.53 Å", "structure": {"cell_A": [[4.01, 4.995, 0.0], [-8.02, 9.99, 0.0], [0.0, 0.0, 35.84]], "symbols": "Y Cu Cu Cu Cu Cu Y Cu Cu Cu Cu Cu Y Cu Cu Cu Cu Cu Y Cu Cu Cu Cu Cu Y Cu Cu Cu Cu Cu Y Cu Cu Cu Cu Cu Y Cu Cu Cu Cu Cu Y Cu Cu Cu Cu Cu Y Cu Cu Cu Cu Cu Y Cu Cu Cu Cu Cu Y Cu Cu Cu Cu Cu Y Cu Cu Cu Cu Cu Pm Pm Pm Pm Pm Pm Pm Pm Pm Pm Pm Pm Pm Pm Pm Pm Pm Pm Pm Pm Pm Pm Pm Pm Pm Pm Pm Pm", "substrate_atoms": 72, "positions_from_the_learned_potential_A": [[-4.01, 7.49, 6.88], [-2.01, 4.99, 6.87], [-0.0, 9.99, 8.26], [-2.01, 6.25, 8.96], [-2.01, 8.73, 8.96], [-4.01, 7.49, 9.68], [-4.01, 5.0, 11.11], [-2.01, 7.49, 11.11], [-4.01, 7.49, 12.53], [-2.01, 8.74, 13.25], [-2.01, 6.24, 13.25], [-4.01, 9.98, 13.98], [-4.05, 7.48, 15.43], [-2.01, 4.98, 15.35], [-3.99, 5.03, 17.05], [-1.97, 6.43, 17.22], [-2.02, 8.79, 17.47], [-3.9, 7.43, 18.3], [-4.01, 12.49, 6.88], [-2.01, 9.99, 6.87], [-4.01, 9.99, 8.26], [-2.01, 11.24, 8.96], [-6.02, 8.73, 8.96], [-4.01, 12.49, 9.68], [-4.01, 9.99, 11.11], [-2.01, 12.49, 11.11], [-4.01, 12.49, 12.53], [-6.02, 8.74, 13.25], [-2.01, 11.24, 13.25], [-0.0, 0.01, 13.98], [-4.0, 12.48, 15.41], [-1.97, 10.02, 15.38], [-4.02, 10.02, 16.83], [-2.01, 11.25, 17.55], [-5.96, 8.7, 17.56], [-4.02, 12.49, 18.25], [-0.0, 2.5, 6.88], [-6.02, 9.99, 6.87], [4.01, 4.99, 8.26], [-6.02, 11.24, 8.96], [2.0, 3.74, 8.96], [-0.0, 2.5, 9.68], [0.0, 0.0, 11.11], [2.0, 2.5, 11.11], [0.0, 2.5, 12.53], [2.01, 3.75, 13.25], [-6.02, 11.24, 13.25], [-0.0, 5.0, 13.94], [0.03, 2.53, 15.4], [-6.01, 9.98, 15.4], [-4.01, 14.96, 16.79], [-6.05, 11.27, 17.54], [2.02, 3.71, 17.48], [-0.1, 2.56, 18.22], [-0.0, 7.49, 6.88], [2.0, 4.99, 6.87], [-0.0, 4.99, 8.26], [2.0, 6.25, 8.96], [-2.01, 3.74, 8.96], [-0.0, 7.49, 9.68], [0.0, 5.0, 11.11], [2.0, 7.49, 11.11], [0.0, 7.49, 12.53], [-2.01, 3.75, 13.25], [2.01, 6.24, 13.25], [-4.01, 5.01, 13.94], [0.01, 7.5, 15.38], [1.97, 4.99, 15.37], [-0.02, 4.97, 17.06], [2.01, 6.17, 17.51], [-2.05, 3.58, 17.27], [0.01, 7.48, 18.2], [-1.11, 2.77, 28.97], [1.64, 6.01, 26.19], [0.66, 8.74, 23.09], [1.76, 6.78, 20.44], [-0.54, 6.34, 28.97], [-1.8, 4.58, 26.19], [-2.94, 7.25, 22.96], [-2.05, 5.09, 19.64], [-3.4, 8.48, 28.97], [-4.66, 6.72, 26.19], [-5.8, 9.64, 23.14], [-1.68, 12.01, 20.48], [0.03, 9.91, 28.97], [-1.22, 8.15, 26.19], [-2.19, 10.75, 23.37], [-1.65, 8.36, 20.38], [-6.27, 10.62, 28.97], [-3.51, 13.86, 26.19], [-0.66, 1.28, 23.14], [-7.72, 9.91, 19.75], [-2.83, 12.05, 28.97], [-4.09, 10.29, 26.19], [-4.83, 12.79, 23.03], [-4.2, 10.11, 19.85], [2.33, 4.2, 28.97], [1.07, 2.44, 26.19], [-0.2, 5.04, 22.92], [1.56, 3.1, 20.39]], "relaxed_positions_A": [[-4.01, 7.49, 6.88], [-2.01, 4.99, 6.87], [-0.0, 9.99, 8.26], [-2.01, 6.25, 8.96], [-2.01, 8.73, 8.96], [-4.01, 7.49, 9.68], [-4.01, 5.0, 11.11], [-2.01, 7.49, 11.11], [-4.01, 7.49, 12.53], [-2.01, 8.74, 13.25], [-2.01, 6.24, 13.25], [-4.01, 9.98, 14.0], [-4.07, 7.47, 15.46], [-2.01, 4.92, 15.36], [-4.02, 5.01, 17.14], [-2.0, 6.33, 17.22], [-2.05, 8.71, 17.36], [-3.83, 7.42, 18.37], [-4.01, 12.49, 6.88], [-2.01, 9.99, 6.87], [-4.01, 9.99, 8.26], [-2.01, 11.24, 8.96], [-6.02, 8.73, 8.96], [-4.01, 12.49, 9.68], [-4.01, 9.99, 11.11], [-2.01, 12.49, 11.11], [-4.01, 12.49, 12.53], [-6.02, 8.74, 13.25], [-2.01, 11.24, 13.25], [0.01, 0.0, 13.99], [-4.01, 12.5, 15.43], [-1.97, 10.08, 15.41], [-4.0, 10.05, 16.87], [-2.01, 11.24, 17.69], [-5.92, 8.74, 17.65], [-3.99, 12.58, 18.29], [-0.0, 2.5, 6.88], [-6.02, 9.99, 6.87], [4.01, 4.99, 8.26], [-6.02, 11.24, 8.96], [2.0, 3.74, 8.96], [-0.0, 2.5, 9.68], [0.0, 0.0, 11.11], [2.0, 2.5, 11.11], [0.0, 2.5, 12.53], [2.01, 3.75, 13.25], [-6.02, 11.24, 13.25], [0.0, 5.0, 13.94], [-0.01, 2.51, 15.41], [-6.01, 9.99, 15.44], [-3.98, 14.97, 16.87], [-6.02, 11.29, 17.6], [2.03, 3.73, 17.49], [-0.1, 2.53, 18.19], [-0.0, 7.49, 6.88], [2.0, 4.99, 6.87], [-0.0, 4.99, 8.26], [2.0, 6.25, 8.96], [-2.01, 3.74, 8.96], [-0.0, 7.49, 9.68], [0.0, 5.0, 11.11], [2.0, 7.49, 11.11], [0.0, 7.49, 12.53], [-2.01, 3.75, 13.25], [2.01, 6.24, 13.25], [-4.01, 5.01, 13.93], [0.01, 7.51, 15.37], [1.98, 4.97, 15.38], [-0.02, 4.94, 17.07], [2.01, 6.19, 17.47], [-2.07, 3.65, 17.45], [-0.04, 7.4, 18.11], [-1.13, 3.4, 28.85], [1.62, 6.63, 26.07], [0.79, 8.77, 23.04], [1.69, 6.91, 20.26], [-0.56, 6.97, 28.85], [-1.82, 5.21, 26.07], [-2.68, 7.24, 22.91], [-1.74, 5.37, 19.82], [-3.43, 9.11, 28.85], [-4.68, 7.35, 26.07], [-5.53, 9.47, 23.17], [-1.58, 12.34, 20.48], [0.01, 10.53, 28.85], [-1.25, 8.77, 26.07], [-2.12, 10.68, 23.24], [-1.18, 9.03, 20.03], [-6.29, 11.25, 28.85], [-3.54, 14.48, 26.07], [-0.32, 1.53, 23.08], [-7.68, 9.96, 19.83], [-2.85, 12.67, 28.85], [-4.11, 10.91, 26.07], [-4.73, 12.88, 23.09], [-4.23, 10.27, 19.85], [2.3, 4.82, 28.85], [1.05, 3.06, 26.07], [0.24, 5.11, 23.04], [1.48, 3.21, 20.28]], "largest_force_eV_per_A": 0.072}, "notes_on_the_results": {"warnings": ["The joined cell has rearranged, moving an atom of Pm in Pm by 1.3 Å, and another search could end elsewhere."]}, "run_times": ["structure search with the learned potential PET-MAD and D3 (100 atoms): 155 s on 16 vCPUs (Intel Xeon).", "r²SCAN+rVV10 relaxation of a slab in our DFT code, 6 runs (72 to 100 atoms): 131 to 2,364 s each on 16 vCPUs (AMD EPYC, Intel Xeon).", "r²SCAN+rVV10 single point of a slab in our DFT code, 4 runs (72 to 100 atoms): 132 to 1,078 s each on 16 vCPUs (AMD EPYC, Intel Xeon).", "r²SCAN+rVV10 relaxation of a slab in our DFT code (28 atoms): 344 s on 16 vCPUs (AMD EPYC).", "r²SCAN+rVV10 single point of a slab in our DFT code (28 atoms): 223 s on 16 vCPUs (Intel Xeon)."]}